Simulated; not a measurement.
{"formula": "SnCl2", "space_group": "Pnma", "property": "relaxed structure and ground state", "method": {"name": "r²SCANh", "program": "dft", "in_general": "The crystal is relaxed with density functional theory in a plane-wave PAW code, using r²SCANh, a hybrid of r²SCAN with a tenth of exact exchange, with spin. DFT starts from a learned potential's guess (PET-MAD or PET-OMat) where that lies near the starting structure, and from the starting structure too where the guess goes far. A few collinear magnetic orders are tried wherever a moment survives, and the relaxation keeps the starting symmetry unless such an order lowers it. All this is at 0 K, for perfectly ordered crystals, without zero-point energy, spin–orbit coupling, a Hubbard U or long-range dispersion forces. Here r²SCAN relaxes each crystal first and searches its magnetic orders. r²SCANh then relaxes it again on a coarser k-mesh, and its energy is corrected to the usual mesh by the change that r²SCAN shows between the two. That leaves an error of about 2 meV per atom in an insulator, and up to 20 in a metal. Where both functionals give a crystal no moments and a gap of over 0.15 eV, and r²SCAN shows that the coarser mesh displaces its structure, that is corrected in the same way."}, "values": {"volume_Å3_per_atom": 28.09, "density_g_per_cm3": 3.74, "formation_energy_eV_per_atom": -1.128, "band_gap_eV": 3.98, "least_direct_gap_eV": 4.13, "magnetic_order": "none"}, "structure": {"cell": {"a": 8.081, "b": 4.279, "c": 9.746}, "sites": [["Sn", "4c", 0.2273, 0.25, 0.0585], ["Cl", "4c", 0.0209, 0.25, 0.8558], ["Cl", "4c", 0.1458, 0.25, 0.4197]], "relaxed_in": "r²SCANh", "starting_structure": "a measured one from the Crystallography Open Database", "before_relaxation": {"space_group": "Pnma", "cell": {"a": 7.793, "b": 4.43, "c": 9.207}, "sites": [["Sn", "4c", 0.231, 0.25, 0.074], ["Cl", "4c", 0.022, 0.25, 0.845], ["Cl", "4c", 0.144, 0.25, 0.425]]}}, "measured": ["Measured at an unlisted temperature: a = 7.793 Å, b = 4.430 Å and c = 9.207 Å (Acta Crystallographica 14, 1002, 1961; COD 2310517). The relaxed volume is 6.0% larger. In the measured cell, the relaxed fractional coordinates put every atom within 0.15 Å of its measured place."], "notes_on_the_results": {"notes": ["Relaxed SnCl₂: space group Pnma, 12 atoms in the primitive cell, 28.09 Å³ per atom, 3.74 g/cm³", "Neighbours: Sn has 5 Cl (1 at 2.58, 2 at 2.73 and 2 at 3.05 Å) [1 more Cl at 3.39 Å]. Cl1 has 3 Sn (1 at 2.58 and 2 at 3.05 Å). Cl2 has 2 Sn at 2.73 Å (103° apart).", "The strongest bonds, judged by their lengths, form chains, and the shortest contact between those is Sn–Cl at 3.05 Å.", "Formation energy: −1.128 eV per atom, from grey Sn (space group Fd-3m) and Cl₂ molecules.", "Magnetism: no moments.", "r²SCAN had relaxed the crystal to 27.87 Å³ per atom.", "Band gap (r²SCANh): 3.98 eV, indirect, from a point near k = (0, 0.25, 0) to the zone-boundary point k = (0.5, 0, 0.5). The least direct gap is 4.13 eV, at a point near k = (0.41, 0, 0.11). On this structure r²SCAN's gap is 3.41 eV, and its least direct gap is 3.55 eV. Here k is in the reciprocal axes of the conventional cell."]}, "run_times": {"this_calculation": ["r²SCAN single point, 3 runs (12 atoms): from 8 s (8 k-points) to 17 s (36 k-points, spin-polarised) on 4 vCPUs, summing to 39 s.", "r²SCAN relaxation (12 atoms, 36 k-points, 9 steps): 71 s on 4 vCPUs (Intel Xeon).", "r²SCAN relaxation (12 atoms, 120 k-points, 2 steps): 22 s on 16 vCPUs (Intel Xeon).", "r²SCANh relaxation (12 atoms, 8 k-points, 6 steps): 80 s on 16 vCPUs (AMD EPYC).", "r²SCAN single point with band energies (12 atoms, 36 k-points, bands at 69 k-points): 5 s on 16 vCPUs (AMD EPYC).", "r²SCAN single point with band energies, 3 runs (12 atoms, 36 k-points): from 8 s (bands at 14 k-points) to 11 s (bands at 22 k-points) on 4 vCPUs (AMD EPYC), summing to 29 s.", "r²SCANh single point with band energies (12 atoms, 20 k-points, bands at 3 k-points): 68 s on 16 vCPUs (Intel Xeon).", "Together these used 56 vCPU-minutes."]}}